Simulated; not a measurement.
{"formula": "Sr2Au3", "space_group": "Cmcm", "property": "relaxed structure and formation energy", "method": {"name": "r²SCAN", "program": "dft", "known_error": "On alloys and other crystals with few anions or none in our tests, it missed measured formation enthalpies by 0.05 eV per atom and volumes by 1.5% on average. Its competing phases and elements may have used any of our builds. Put on one zero, their energies agreed within 0.13 meV per atom in nine of ten, but about one magnetic run in fifty ended in another state."}, "notes": ["A learned potential took the relaxation's first steps, and DFT finished it. No distortion of lower symmetry was looked for, except any that an order of spins or orbitals brings, so the crystal may be unstable against one.", "The values with spin–orbit coupling rest on a further run, with no atom moved. All the others leave it out.", "The hull is built from a list of measured and predicted phases of these elements, in the same method. Most of those were relaxed by a learned potential and then loosely by DFT, which in a few left the potential's cell as it was.", "In our tests the cohesive energies of 22 transition metals missed by 0.4 eV per atom on average, and a compound carries its elements' errors in proportion.", "The states at the Fermi level are averaged over about 0.1 eV.", "A label such as Sr1 counts that element's sites, in the structure's order.", "The formation energy is relative to fcc Sr (ferromagnetic in r²SCAN, unlike the real metal; the moments lower that metal by about 8 meV per Sr atom) and fcc Au.", "Our list of phases has no other structure of this formula, so none was compared."], "structure": {"cell": {"a": 4.102, "b": 28.784, "c": 4.636}, "sites": [["Sr", "4c", 0, 0.0703, 0.25], ["Sr", "4c", 0, 0.7962, 0.25], ["Au", "4c", 0, 0.3803, 0.25], ["Au", "4c", 0, 0.4751, 0.25], ["Au", "4c", 0, 0.679, 0.25]], "relaxed_in": "r²SCAN", "before_relaxation": {"source": "a calculated one from the Alexandria database", "space_group": "Cmcm", "cell": {"a": 4.139, "b": 29.316, "c": 4.635}, "sites": [["Sr", "4c", 0, 0.0703, 0.25], ["Sr", "4c", 0, 0.7956, 0.25], ["Au", "4c", 0, 0.38, 0.25], ["Au", "4c", 0, 0.4743, 0.25], ["Au", "4c", 0, 0.6805, 0.25]]}}, "values": {"formation_energy_eV_per_atom": -0.796, "energy_above_hull_meV_per_atom": 10, "cohesive_energy_eV_per_atom": 3.57, "band_gap_eV": 0.0, "states_at_fermi_level_per_eV_per_atom": 0.37, "unenhanced_sommerfeld_coefficient_mJ_per_K2_per_mol_of_atoms": 0.88, "density_g_per_cm3": 9.3, "volume_Å3_per_atom": 27.37, "magnetic_order": "none", "formation_energy_with_spin_orbit_eV_per_atom": -0.787, "band_gap_with_spin_orbit_eV": 0.0, "states_at_fermi_level_with_spin_orbit_per_eV_per_atom": 0.4, "dimensions_of_bonding": 3, "is_polar": false, "nearest_neighbours_Å": {"Au–Au": 2.72, "Sr–Au": 3.17}, "neighbours": {"Sr1": "12 Au at 3.36 to 3.74 Å", "Sr2": "7 Au (2 at 3.17, 4 at 3.18 and 1 at 3.37 Å) and 6 Sr (4 at 4.08 and 2 at 4.10 Å)", "Au1": "3 Au (1 at 2.73 and 2 at 2.88 Å) and 6 Sr (2 at 3.17 and 4 at 3.40 Å)", "Au2": "3 Au (2 at 2.72 and 1 at 2.73 Å) and 6 Sr (4 at 3.36 and 2 at 3.42 Å)", "Au3": "2 Au at 2.88 Å (107° apart) and 7 Sr (4 at 3.18, 1 at 3.37 and 2 at 3.74 Å)"}, "lowest_mixture_of_other_formulas": [{"formula": "Sr3Au4", "space_group": "Immm", "share_of_atoms": 0.7, "formation_energy_eV_per_atom": -0.812, "structure_is_by_analogy": true}, {"formula": "SrAu2", "space_group": "Imma", "share_of_atoms": 0.3, "formation_energy_eV_per_atom": -0.793, "structure_is_from": "the Materials Project"}], "energy_above_that_mixture_meV_per_atom": 10}, "notes_on_the_results": {"notes": ["The relaxed crystal is itself among the listed phases, one from Alexandria.", "No lower state came from starting with parallel or opposed spins."]}, "run_times": {"relaxation_and_ground_state": ["The learned potential PET-MAD, first guess at the structure, which DFT may not use (10 atoms): 9 s on 4 vCPUs (AMD EPYC).", "r²SCAN single point, 10 runs (10 atoms): from 13 s (120 k-points, light settings) to 34 s (120 k-points, spin-polarised, light settings) on 4 vCPUs (AMD EPYC), summing to 3.8 min.", "r²SCAN single point, 3 runs: from 11 s (10 atoms, 432 k-points) to 43 s (20 atoms, 100 k-points, spin-polarised, light settings) on 16 vCPUs (AMD EPYC), summing to 77 s.", "r²SCAN relaxation (10 atoms, 160 k-points, 5 steps): 17 s on 16 vCPUs (AMD EPYC).", "r²SCAN single point with band energies (10 atoms, 200 k-points, bands at 177 k-points): 26 s on 16 vCPUs (AMD EPYC).", "r²SCAN single point with density of states (10 atoms, 100 k-points, 800-point k-mesh for the density of states): 14 s on 16 vCPUs (AMD EPYC).", "r²SCAN+SOC single point with density of states (10 atoms, 100 k-points, 800-point k-mesh for the density of states): 44 s on 16 vCPUs (AMD EPYC).", "Together these used 63 vCPU-minutes."]}}